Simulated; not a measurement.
{"formula": "Cs8Fe2O7", "space_group": "P2_1/c", "property": "band gap", "method": {"name": "HSE06, without phonons or spin–orbit coupling", "program": "dft", "known_error": "In our tests on 44 magnetic insulators of 3d metals, HSE06 missed the measured gap, mostly an edge of absorption, by 0.7 eV on average, and was usually too wide."}, "notes": ["Excitations within a partly filled d shell can absorb light far below this gap.", "Coordinates of k are in the reciprocal axes of the conventional cell.", "The remaining notes are on the crystal's structure and ground state.", "r²SCAN+U can choose the wrong magnetic order, or give one to a crystal that really has none."], "values": {"band_gap_eV": 3.02, "gap_type": "indirect, but nearly direct", "valence_top_at": "zone-boundary point k = (0.5, 0, −0.5)", "conduction_bottom_at": "Γ", "least_direct_gap_eV": 3.04, "least_direct_gap_at": "Γ", "sizes_of_the_largest_moments_within_atomic_spheres_μB": {"Fe": 3.74, "O": 0.21}}, "structure": {"cell": {"a": 7.4, "b": 17.992, "c": 7.223, "beta": 119.13}, "sites": [["Cs", "4e", 0.2172, 0.1923, 0.7628], ["Cs", "4e", 0.2298, 0.5074, 0.2674], ["Cs", "4e", 0.246, 0.7142, 0.2905], ["Cs", "4e", 0.3627, 0.0837, 0.3555], ["Fe", "4e", 0.1371, 0.594, 0.6367], ["O", "2a", 0, 0, 0], ["O", "4e", 0.0296, 0.1729, 0.0419], ["O", "4e", 0.1496, 0.6047, 0.904], ["O", "4e", 0.4033, 0.5974, 0.6613]], "relaxed_in": "r²SCAN+U (U = 2.5 eV on Fe)", "starting_structure": "a calculated one from the Materials Project"}, "ground_state": {"method": "r²SCAN+U", "program": "dft", "energy_above_hull_meV_per_atom": 0, "band_gap_eV": 2.25, "magnetic_order": "antiferromagnetic"}, "run_times": {"this_property": ["HSE06 single point with band energies (34 atoms, 12 k-points, bands at 6 k-points, spin-polarised): 85 s on 32 vCPUs (AMD EPYC)."]}}